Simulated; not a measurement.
{"material": "amorphous Nd₀.₆Hf₀.₄O₁.₇ on GaN", "family": "amorphous insulators on GaN and silicon carbide", "design": {"channel": "GaN", "host": "Nd", "guest": "Hf", "share": 0.4, "nitrogen": 0}, "what": "one cell of amorphous Nd₀.₆Hf₀.₄O₁.₇", "formula": "Hf15Nd22O63", "method": "Quenched from the melt with the learned potential PET-MAD, which also gave the vibrations, and relaxed with its cell in r²SCAN (our DFT code). The gap with vibrations is from one snapshot, so its difference from the gap at rest is noisy. A gap is at Γ. It passes over one filled level for every 20 anions, and up to as many empty ones that are spread over fewer than ten atoms. The optical permittivity is from r²SCAN in VASP.", "check_against_measurements": {"summary": "Barriers for holes were compared with 18 photoemission values from three groups, mostly of simple oxides on GaN. A change of insulator within one group's values was 0.63 eV off, against 1.03 eV for predicting no change, but among the metal oxides alone it was hardly better than predicting no change. Barriers for electrons failed the same check (1.6 eV off, no better than no change), and oxynitrides, the interface's own dipole and the other properties are unchecked.", "properties": {"barrier for holes": {"bar": "missed, with an error in a change of 0.63 eV, where 0.5 was allowed and predicting no change gives 1.03", "least_change_taken_as_resolved": "0.65 eV"}}, "failed": {"barrier for electrons": "an error in a change of 1.63 eV, against a bar of 0.50 and 1.60 for predicting no change"}}, "known_limit": "Against 12 measured cases on GaN and SiC, ten of this method's conduction edges were within about 0.8 eV, as often high as low. MgO's was about 3 eV too low, and that of an oxide of Al and Ti 1.5 eV too high. So a change in the barrier for electrons between insulators was no better than predicting none. Where our DFT code holds a lanthanide's 4f shell in the core, it uses pslibrary's PAW files with an added f projector. That projector was set by agreement with VASP, so a repeat in VASP isn't wholly independent.", "caveats": ["The learned potential treated Nd as La. DFT has Nd with its 4f shell in the core, so the edges leave out any 4f levels.", "By our own rule, a cell is partly crystallised if its cations' strongest Bragg peak is over half a perfect crystal's. Glassy ones have 0.15 to 0.4 of it, and some lie between.", "The hybrid's gaps of these glasses can miss those of real films by about 2 eV either way. Silica's is 9.9 eV against a measured 8.9 (Afanas'ev and Stesmans, 2000), and MgO's barriers on GaN are 2.3 eV for holes and 0.1 for electrons, against a measured 1.2 and 2.8 (Supardan and colleagues, 2019)."], "quench_ps": 14.1, "partly_crystallised": false, "density_g_cm3": 7.487, "optical_permittivity_zz": 4.013, "gap_ev": {"r2scan": 4.055, "hse06": 5.071, "dielectric_dependent_pbe0": 5.807, "dielectric_dependent_pbe0_with_vibrations": 5.601}, "cations": {"Hf": {"anions_around": 5.8, "median_bond_angstrom": 2.07}, "Nd": {"anions_around": 7.0, "median_bond_angstrom": 2.451}}, "largest_force_left_ev_angstrom": 0.029, "structure_from_learned_potential": {"lattice_angstrom": [[11.671, 0.0, 0.0], [0.0, 11.671, 0.0], [0.0, 0.0, 11.671]], "sites_fractional": [["Hf", 0.0861, 0.2603, 0.3251], ["O", 0.8538, 0.6903, 0.3517], ["O", 0.0999, 0.4121, 0.2559], ["Nd", 0.6562, 0.4836, 0.7385], ["Hf", 0.4209, 0.1857, 0.7944], ["Nd", 0.6932, 0.3972, 0.3736], ["Nd", 0.2352, 0.4779, 0.9051], ["Nd", 0.2788, 0.4991, 0.267], ["O", 0.915, 0.3331, 0.3991], ["O", 0.9239, 0.8969, 0.5996], ["O", 0.1427, 0.8203, 0.0473], ["Nd", 0.5335, 0.7012, 0.4634], ["O", 0.4295, 0.1293, 0.2027], ["O", 0.2139, 0.1104, 0.9939], ["O", 0.721, 0.8235, 0.4978], ["Nd", 0.2403, 0.9244, 0.9038], ["Nd", 0.7569, 0.8173, 0.7026], ["O", 0.8474, 0.109, 0.802], ["Hf", 0.9142, 0.9702, 0.8762], ["Nd", 0.5397, 0.8561, 0.9083], ["O", 0.3523, 0.808, 0.7991], ["O", 0.7416, 0.9074, 0.9032], ["O", 0.7553, 0.232, 0.2594], ["O", 0.2466, 0.5711, 0.7209], ["Nd", 0.4907, 0.4782, 0.0292], ["Hf", 0.7518, 0.4281, 0.0861], ["O", 0.6507, 0.5794, 0.0905], ["O", 0.3775, 0.7045, 0.2872], ["Nd", 0.0959, 0.9907, 0.1902], ["Hf", 0.667, 0.9781, 0.4512], ["Hf", 0.1517, 0.1864, 0.8275], ["O", 0.6512, 0.404, 0.9345], ["Nd", 0.0846, 0.0269, 0.5925], ["O", 0.0929, 0.3204, 0.9218], ["Hf", 0.9429, 0.4043, 0.91], ["Hf", 0.5981, 0.1843, 0.2046], ["O", 0.8036, 0.6289, 0.6948], ["Hf", 0.5966, 0.2089, 0.5752], ["O", 0.5984, 0.3567, 0.167], ["O", 0.6081, 0.0331, 0.6045], ["Hf", 0.9122, 0.8276, 0.4402], ["O", 0.0511, 0.9007, 0.3726], ["O", 0.2209, 0.2848, 0.4355], ["O", 0.0722, 0.0226, 0.8165], ["O", 0.9426, 0.9739, 0.041], ["Nd", 0.0041, 0.6365, 0.6901], ["Nd", 0.9933, 0.5413, 0.3715], ["O", 0.8388, 0.7579, 0.1277], ["O", 0.009, 0.1506, 0.4622], ["O", 0.8455, 0.3012, 0.0115], ["O", 0.8303, 0.9719, 0.3529], ["O", 0.3627, 0.7518, 0.5659], ["Nd", 0.464, 0.9097, 0.2354], ["O", 0.9825, 0.1498, 0.2345], ["O", 0.8708, 0.5267, 0.0053], ["Nd", 0.7032, 0.1972, 0.899], ["Hf", 0.2678, 0.7441, 0.1425], ["O", 0.0236, 0.4626, 0.5846], ["O", 0.3128, 0.3704, 0.102], ["O", 0.9508, 0.8013, 0.8338], ["O", 0.6495, 0.0976, 0.0687], ["O", 0.304, 0.5965, 0.0627], ["O", 0.2597, 0.9862, 0.5096], ["O", 0.6216, 0.5782, 0.3445], ["O", 0.0511, 0.5476, 0.8736], ["O", 0.5096, 0.5655, 0.6122], ["Nd", 0.3504, 0.1424, 0.4076], ["O", 0.6315, 0.8053, 0.2168], ["Hf", 0.32, 0.2039, 0.0904], ["Hf", 0.728, 0.6594, 0.2262], ["O", 0.4239, 0.1756, 0.6029], ["Hf", 0.8631, 0.1463, 0.3593], ["O", 0.8128, 0.4943, 0.2356], ["Nd", 0.2151, 0.7723, 0.4204], ["O", 0.2611, 0.896, 0.2495], ["O", 0.4886, 0.0257, 0.8292], ["O", 0.503, 0.9121, 0.4381], ["Nd", 0.4182, 0.9435, 0.6355], ["O", 0.5758, 0.2589, 0.7461], ["O", 0.2795, 0.0781, 0.7615], ["Nd", 0.9761, 0.7021, 0.0098], ["O", 0.6259, 0.0339, 0.2901], ["O", 0.2098, 0.1673, 0.2385], ["O", 0.2173, 0.5414, 0.4444], ["O", 0.8477, 0.383, 0.7749], ["O", 0.4395, 0.2272, 0.9637], ["O", 0.0299, 0.7055, 0.5005], ["O", 0.5426, 0.241, 0.4061], ["Hf", 0.3997, 0.6567, 0.715], ["O", 0.6961, 0.3591, 0.5748], ["O", 0.3897, 0.8487, 0.05], ["Nd", 0.7672, 0.9421, 0.1412], ["O", 0.2855, 0.3046, 0.7928], ["O", 0.5608, 0.7762, 0.7248], ["O", 0.7508, 0.1465, 0.494], ["Nd", 0.2167, 0.41, 0.5919], ["O", 0.1461, 0.6618, 0.2425], ["O", 0.0847, 0.2253, 0.6767], ["Nd", 0.9063, 0.2951, 0.6046], ["O", 0.455, 0.556, 0.8496]]}, "structure_after_r2scan": {"lattice_angstrom": [[11.863, -0.337, -0.194], [-0.337, 11.165, 0.202], [-0.194, 0.202, 11.5]], "sites_fractional": [["Hf", 0.1107, 0.2484, 0.3232], ["O", 0.8497, 0.6894, 0.356], ["O", 0.093, 0.4088, 0.2623], ["Nd", 0.6586, 0.4761, 0.739], ["Hf", 0.4215, 0.1935, 0.7928], ["Nd", 0.6905, 0.401, 0.372], ["Nd", 0.2348, 0.4889, 0.9074], ["Nd", 0.2731, 0.5017, 0.2742], ["O", 0.8801, 0.3449, 0.4097], ["O", 0.915, 0.9155, 0.5966], ["O", 0.1341, 0.8224, 0.0409], ["Nd", 0.529, 0.6953, 0.4664], ["O", 0.4311, 0.1096, 0.2066], ["O", 0.2119, 0.1038, 0.9965], ["O", 0.7076, 0.8153, 0.4977], ["Nd", 0.2475, 0.9215, 0.9005], ["Nd", 0.7468, 0.828, 0.7036], ["O", 0.8623, 0.1365, 0.7859], ["Hf", 0.9153, 0.9843, 0.8677], ["Nd", 0.5415, 0.8594, 0.9276], ["O", 0.3545, 0.8068, 0.7993], ["O", 0.7379, 0.9442, 0.8974], ["O", 0.7626, 0.2381, 0.2311], ["O", 0.2489, 0.565, 0.7199], ["Nd", 0.4967, 0.4582, 0.0323], ["Hf", 0.7563, 0.4057, 0.0897], ["O", 0.6629, 0.5687, 0.0761], ["O", 0.3781, 0.7015, 0.2945], ["Nd", 0.0931, 0.9863, 0.1841], ["Hf", 0.6718, 0.9798, 0.4508], ["Hf", 0.1578, 0.1882, 0.8276], ["O", 0.6534, 0.3847, 0.9379], ["Nd", 0.0884, 0.0302, 0.5909], ["O", 0.099, 0.3191, 0.9231], ["Hf", 0.949, 0.3961, 0.9163], ["Hf", 0.5966, 0.1744, 0.2022], ["O", 0.7822, 0.6345, 0.6882], ["Hf", 0.6031, 0.2013, 0.577], ["O", 0.5951, 0.3544, 0.1806], ["O", 0.6217, 0.0223, 0.6176], ["Hf", 0.9132, 0.8321, 0.4409], ["O", 0.0521, 0.9105, 0.3728], ["O", 0.252, 0.2946, 0.4261], ["O", 0.0756, 0.0149, 0.8068], ["O", 0.9462, 0.9908, 0.0329], ["Nd", 0.9711, 0.6145, 0.6924], ["Nd", 0.9905, 0.5414, 0.3743], ["O", 0.8481, 0.7703, 0.1327], ["O", 0.0179, 0.175, 0.4601], ["O", 0.8421, 0.2806, 0.0018], ["O", 0.8304, 0.9787, 0.3519], ["O", 0.3693, 0.7488, 0.566], ["Nd", 0.4697, 0.8939, 0.232], ["O", 0.9871, 0.1499, 0.2346], ["O", 0.8852, 0.5116, 0.0198], ["Nd", 0.6999, 0.1732, 0.8887], ["Hf", 0.2538, 0.748, 0.1456], ["O", 0.0171, 0.4598, 0.5764], ["O", 0.3279, 0.3644, 0.1278], ["O", 0.9183, 0.8042, 0.8342], ["O", 0.6343, 0.0906, 0.0612], ["O", 0.2907, 0.5943, 0.0745], ["O", 0.2586, 0.9794, 0.5182], ["O", 0.6166, 0.5867, 0.3359], ["O", 0.0527, 0.5594, 0.8781], ["O", 0.511, 0.5601, 0.6216], ["Nd", 0.3586, 0.1281, 0.4065], ["O", 0.6241, 0.8084, 0.1492], ["Hf", 0.3252, 0.1954, 0.0958], ["Hf", 0.7265, 0.6604, 0.2127], ["O", 0.4337, 0.1641, 0.6018], ["Hf", 0.8673, 0.1686, 0.353], ["O", 0.8087, 0.4981, 0.236], ["Nd", 0.2136, 0.773, 0.4289], ["O", 0.2625, 0.8966, 0.2524], ["O", 0.4893, 0.0345, 0.8384], ["O", 0.5013, 0.9211, 0.4381], ["Nd", 0.4248, 0.9405, 0.6429], ["O", 0.5802, 0.2606, 0.7458], ["O", 0.2808, 0.079, 0.761], ["Nd", 0.9668, 0.705, 0.0053], ["O", 0.6351, 0.0182, 0.2805], ["O", 0.2171, 0.1508, 0.2406], ["O", 0.2083, 0.5533, 0.4482], ["O", 0.8676, 0.4146, 0.7669], ["O", 0.4345, 0.2399, 0.9668], ["O", 0.0275, 0.7131, 0.5156], ["O", 0.5543, 0.2193, 0.4019], ["Hf", 0.4042, 0.653, 0.7205], ["O", 0.6981, 0.3613, 0.5767], ["O", 0.3792, 0.8574, 0.0483], ["Nd", 0.7739, 0.9564, 0.1358], ["O", 0.2886, 0.3124, 0.7888], ["O", 0.5602, 0.7778, 0.7458], ["O", 0.7573, 0.1466, 0.4921], ["Nd", 0.2033, 0.4107, 0.5928], ["O", 0.1357, 0.6651, 0.2479], ["O", 0.0876, 0.2291, 0.6739], ["Nd", 0.9011, 0.2869, 0.6124], ["O", 0.4402, 0.5507, 0.865]]}, "run_times": ["r²SCAN and HSE06 on the channel's crystal in our DFT code (4 atoms): 11 s on 16 vCPUs (Intel Xeon).", "melt, quench and vibrations of the glass with PET-MAD, 6 runs (100 atoms): 715 to 1,890 s each on 4 vCPUs (AMD EPYC, Intel Xeon).", "r²SCAN relaxation of the glass in our DFT code, 6 runs (100 atoms): 227 to 576 s each on 16 vCPUs (AMD EPYC, Intel Xeon).", "levels of the glass in our DFT code, once with HSE06 and twice with dielectric-dependent PBE0, 6 runs (100 atoms): 357 to 734 s each on 16 vCPUs (AMD EPYC, Intel Xeon).", "melt and quench of the insulator on the channel with PET-MAD, 10 runs (277 atoms): 622 to 1,623 s each on 16 vCPUs (AMD EPYC, Intel Xeon).", "r²SCAN relaxation of the stack in our DFT code, 10 runs (367 atoms): 626 to 1,255 s each on 16 vCPUs (AMD EPYC, Intel Xeon)."]}